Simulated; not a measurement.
{"formula": "Li3CuH4", "space_group": "Pmn2_1", "property": "band gap", "method": {"name": "HSE06, without phonons or spin–orbit coupling, but for the values that name the coupling", "program": "dft", "known_error": "In our tests on 80 compounds of Cu or Ag, HSE06 missed the measured gap by 0.35 eV on average, and was usually too narrow."}, "notes": ["HSE06's band edges were sought on its k-mesh, at points where the ground state's bands lie at or near their edges, and where its own levels pointed to a narrower gap. So a place that symmetry doesn't fix is usually taken from those bands, and is only rough.", "Coordinates of k are in the reciprocal axes of the conventional cell."], "values": {"band_gap_eV": 3.25, "gap_type": "indirect", "valence_top_at": "Γ", "conduction_bottom_at": "near k = (0.3, 0, 0)", "least_direct_gap_eV": 3.4, "least_direct_gap_at": "near k = (0.23, 0, 0)", "band_gap_with_spin_orbit_eV": 3.24}, "structure": {"cell": {"a": 5.96, "b": 5.168, "c": 4.689}, "sites": [["Li", "2a", 0, 0.1323, 0], ["Li", "4b", 0.2472, 0.3246, 0.4985], ["Cu", "2a", 0, 0.8155, 0.4957], ["H", "2a", 0, 0.1203, 0.5896], ["H", "2a", 0, 0.8079, 0.15], ["H", "4b", 0.2318, 0.6768, 0.5951]], "relaxed_in": "r²SCAN", "starting_structure": "a calculated one from the Alexandria database"}, "ground_state": {"method": "r²SCAN", "program": "dft", "energy_above_hull_meV_per_atom": 3, "band_gap_eV": 2.48, "magnetic_order": "none"}, "notes_on_the_results": {"notes": ["The gap with spin–orbit coupling is HSE06's, less the 0.01 eV that the coupling takes from the gap in r²SCAN on this structure."]}, "run_times": {"this_property": ["HSE06 single point with band energies (16 atoms, 64 k-points, bands at 4 k-points): 46 s on 16 vCPUs (Intel Xeon).", "r²SCAN+SOC single point with band energies (16 atoms, 72 k-points, with a search for the band edges over many further k-points): 17 s on 16 vCPUs (Intel Xeon).", "Together these used 17 vCPU-minutes.", "Of these, the runs added for a study of the band edges with spin–orbit coupling (methods run: r²SCAN+SOC) used 4.5 vCPU-minutes.", "A calculation may also rest on runs that weren't added for it."]}}